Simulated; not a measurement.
{"formula": "AlP", "space_group": "P6_3mc", "property": "electronic permittivity and Born charges", "method": {"name": "HSE06 perturbation theory, with the ions held, on the structure from r²SCAN", "program": "dft", "known_error": "In our tests of HSE06 on 19 crystals without moments, the electronic permittivity was typically 2% from the measured one, and at worst 35% too low."}, "notes": ["The indices and the reflectance, at normal incidence, hold well below the gap and above the vibrations, and the polarisability is by Clausius and Mossotti's relation. A single permittivity is a mean over directions, and the single index and the reflectance follow from the mean electronic permittivity. The principal indices are listed lowest first, and the birefringence is their spread.", "Tensors have x along a and y in the plane of a and b, and a Born tensor is that of the atom at its site's listed position, with a row for each direction of the field.", "The structure's stability wasn't tested in HSE06.", "The remaining notes are on the crystal's structure and ground state.", "The gap in r²SCAN is typically 20 to 30% too narrow, by our tests."], "structure": {"cell": {"a": 3.868, "c": 6.35}, "sites": [["Al", "2b", "1/3", "2/3", 0], ["P", "2b", "1/3", "2/3", 0.3748]], "relaxed_in": "r²SCAN", "starting_structure": "a calculated one from the Alexandria database"}, "values": {"electronic_permittivity": 7.26, "refractive_index": 2.69, "principal_refractive_indices": [2.676, 2.676, 2.729], "birefringence": 0.054, "reflectance_below_the_gap": 0.21, "electronic_polarisability_Å3_per_formula_unit": 6.64, "electronic_permittivity_tensor": [[7.16, 0, 0], [0, 7.16, 0], [0, 0, 7.45]], "born_charges_e": [{"site": "Al", "mean": 2.25, "tensor": [[2.2, 0, 0], [0, 2.2, 0], [0, 0, 2.36]]}, {"site": "P", "mean": -2.25, "tensor": [[-2.2, 0, 0], [0, -2.2, 0], [0, 0, -2.36]]}]}, "measured": ["Measured on AlP (F-43m): electronic permittivity 7.54.", "Measured on AlP (F-43m): electronic permittivity 7.56.", "Measured on AlP (zincblende, F-43m): refractive index 3 (at 500 nm).", "Measured on AlP (zincblende, F-43m): refractive index 2.85 (approximate, visible range).", "Measured on AlP (zincblende, F-43m): refractive index 3 (298 K)."], "ground_state": {"method": "r²SCAN", "program": "dft", "energy_above_hull_meV_per_atom": 5, "magnetic_order": "none"}, "notes_on_the_results": {"notes": ["The remaining notes are on the crystal's structure and ground state.", "The crystal lies 5 meV per atom above another structure of this formula, a measured one (COD 9008831) in space group F-43m."]}, "run_times": {"this_property": ["HSE06 single point (4 atoms, 75 k-points): 6 s on 16 vCPUs (AMD EPYC).", "HSE06 DFPT permittivity and Born charges with their ground state (4 atoms, 75 k-points, 600-point k-mesh for the field's response in a reduced basis, 864-point k-mesh for the sum of the electric susceptibility, 18-point k-mesh for the exact exchange in that response): 2.3 min on 16 vCPUs (AMD EPYC).", "Together these used 38 vCPU-minutes."]}}